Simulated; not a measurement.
{"formula": "MnSbSe", "space_group": "P2_1/c", "property": "electric field gradients and quadrupole couplings", "method": {"name": "r²SCAN", "program": "dft", "known_error": "In our tests on 74 crystals, none a known magnet or with a U, 83 quadrupole couplings lay typically 10% from the measured ones, but small ones can be far off, and in four salts with nearly degenerate d orbitals Fe's Mössbauer splittings were mostly 1.6 to 3 times too large."}, "notes": ["The gradients are for atoms at rest. Vzz is the tensor's principal value of largest size. A coupling is the size of eQVzz/h, for the isotope's tabulated quadrupole moment Q (Stone, IAEA, INDC(NDS)-0833, 2021).", "Spin–orbit coupling is left out, which can move the gradients at and beside Sb. In our tests it moved some heavy elements' by next to nothing, and Bi's in Bi₂Se₃ by over half.", "The gradients are those of the magnetic state, whose order, uneven filling of the orbitals or slight distortion can give a site a gradient or an asymmetry that the structure's symmetry forbids. Where it makes a site's atoms differ, the largest is given. An NQR line leaves out the hyperfine field of that order, which would split it.", "The remaining notes are on the crystal's structure and ground state.", "r²SCAN can give a metal moments that are too large, or that the real one lacks, and can choose the wrong order.", "r²SCAN's large moments on Mn made several metals' volumes over 5% too large in our tests."], "caution": "Some of these results are doubtful; see the notes after them.", "structure": {"cell": {"a": 6.725, "b": 6.619, "c": 6.682, "beta": 105.33}, "sites": [["Mn", "4e", 0.2258, 0.0139, 0.2374], ["Sb", "4e", 0.3544, 0.6257, 0.1493], ["Se", "4e", 0.1536, 0.1175, 0.8442]], "relaxed_in": "r²SCAN", "starting_structure": "a calculated one from the Alexandria database"}, "values": {"sites": {"Mn": {"Vzz_1e21_V_per_m2": 0.81, "asymmetry": 0.71, "isotope": "55Mn", "quadrupole_coupling_size_MHz": 6.46, "highest_NQR_line_MHz": 1.79}, "Sb": {"Vzz_1e21_V_per_m2": 46.3, "asymmetry": 0.22, "Vzz_axis": "towards a neighbouring Se", "isotope": "121Sb", "quadrupole_coupling_size_MHz": 608, "highest_NQR_line_MHz": 181}, "Se": {"Vzz_1e21_V_per_m2": 18.4, "asymmetry": 0.27}}}, "ground_state": {"method": "r²SCAN", "program": "dft", "energy_above_hull_meV_per_atom": 216, "magnetic_order": "ferromagnetic"}, "notes_on_the_results": {"notes": ["By Löwdin's projections, Sb's p orbital along the axis of Vzz holds 0.78 electrons, and the two across it 1.32 each on average. These counts move charge from anions to cations, so they compare only between sites with like neighbours, and to about 0.03 electron. In our tests such counts followed large changes of a gradient, but not always those of about 10%.", "At Mn and Se, a coarser mesh of k-points may change the gradient by up to a quarter, or by 0.04 × 10²¹ V/m² where it is small."]}, "run_times": {"this_property": ["r²SCAN single point with electric field gradients, 2 runs (12 atoms, spin-polarised): 76 s (640 k-points) and 82 s (288 k-points) on 16 vCPUs.", "r²SCAN single point (12 atoms, 288 k-points, spin-polarised): 55 s on 16 vCPUs (AMD EPYC).", "Together these used 57 vCPU-minutes."]}}